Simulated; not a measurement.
{"formula": "CsSnS3", "space_group": "P-1", "property": "refractive index and optical absorption", "method": {"name": "r²SCAN+rVV10 by independent particles, moved to HSE06's gap, without excitons, local fields, phonons or spin–orbit coupling", "program": "dft", "known_error": "In our tests on 54 crystals with direct gaps over 1.2 eV, it missed the refractive index measured below the gap by 3% on average, while Abbe numbers were about a quarter too high, and absorption near the edge was often only half the measured."}, "notes": ["Local fields, which are strong in a molecule or a molecular ion, would lower the index most along its bonds, and can halve the birefringence.", "The onsets share the error of HSE06's gap. In our tests on 150 semiconductors to which it gave 1 to 4 eV, HSE06 missed the measured gap by 0.3 eV on average, and was up to about 1 eV too narrow in ionic ones.", "Coordinates of k are in the reciprocal axes of the conventional cell.", "The remaining notes are on the crystal's structure and ground state.", "The gap in r²SCAN+rVV10 is typically 20 to 30% too narrow, by our tests."], "values": {"refractive_index_at_long_wavelengths": 2.2, "electronic_permittivity": 4.86, "refractive_index_at_589_nm": 2.33, "refractive_index_at_589_nm_by_polarisation": {"at 4° from b": 2.14, "at 21° from a": 2.37, "at 43° from c": 2.46}, "birefringence_at_long_wavelengths": 0.254, "birefringence_at_589_nm": 0.324, "abbe_number": 12, "onset_of_direct_absorption_at_1_per_μm_eV": 2.93, "onset_above_band_gap_eV": 0.21, "onset_of_direct_absorption_at_10_per_μm_eV": 3.53, "direct_absorption_at_589_nm_per_μm": 0, "efficiency_of_an_ideal_solar_cell_0.5_μm_thick_by_direct_absorption_percent": 4.7}, "structure": {"cell": {"a": 6.794, "b": 7.002, "c": 7.706, "alpha": 94.4, "beta": 115.46, "gamma": 109.41}, "sites": [["Cs", "2i", 0.2342, 0.1845, 0.3703], ["Sn", "2i", 0.2242, 0.5166, 0.9259], ["S", "2i", 0.1695, 0.6109, 0.6066], ["S", "2i", 0.2217, 0.6971, 0.2066], ["S", "2i", 0.3386, 0.2235, 0.9463]], "relaxed_in": "r²SCAN+rVV10", "starting_structure": "a calculated one from the Materials Project"}, "ground_state": {"method": "r²SCAN+rVV10", "program": "dft", "energy_above_hull_meV_per_atom": 0, "magnetic_order": "none"}, "notes_on_the_results": {"notes": ["Every transition is moved up by 0.71 eV, which makes the least direct gap 2.86 eV, as in HSE06. The band gap in HSE06 is 2.72 eV, and without phonons nothing is absorbed between the two.", "The transition across r²SCAN+rVV10's least direct gap, at the zone-boundary point k = (0, 0.5, 0), is weak: its Kane energy 2|p|²/m is 0.07 eV, as a mean over polarisations. The first transition at that point whose mean Kane energy is 1 eV or more lies 1.79 eV higher.", "Some polarisation reaches 1 per μm at 2.89 eV, and at 3.45 eV all of them do, a spread of 0.56 eV. The first polarisation lies at 20° from c and the last at 45° from b, 84° apart.", "Up to 10 eV, the mean ε₂, smoothed, has 5 peaks, of which the lowest in energy and the most prominent are 3.3 at 3.7 eV, 3.9 at 4.8 eV, 7.7 at 6.4 eV and 6.9 at 7.3 eV.", "Sunlight (AM1.5G) offers 3.8 mA/cm² above the band gap of 2.72 eV, of which a film 500 nm thick on a mirror, with no reflection at its front, absorbs 2.1 by direct transitions. With only the radiative loss of a perfect absorber with that gap, a film's efficiency would be 4.7%."]}, "run_times": {"this_property": ["HSE06 single point with band energies (10 atoms, 36 k-points, bands at 6 k-points): 21 s on 16 vCPUs (AMD EPYC).", "r²SCAN+rVV10 single point with independent-particle optics, 2 runs (10 atoms, 4×4×4 k-mesh): 28 s (1 k-point for the optics, 20 empty bands) and 4.9 min (54 empty bands) on 4 vCPUs (AMD EPYC).", "Together these used 27 vCPU-minutes."]}}